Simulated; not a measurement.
{"step": "Si3H8* + Cl* → SiH3SiH2SiH2* + HCl*", "face": "Mo₅Si₃(110)", "about": "Part of a network of reactions for the thermal atomic layer deposition of Mo5Si3 on itself. The slab was cut from the crystal at rev-vdW-DF2's lattice (a = 9.661, c = 4.905 Å), and is 6.8 Å thick, with its lowest 39% of atoms held and Si outermost. In rev-vdW-DF2 it had the lowest surface energy of 18 endings of 3 low-index faces that aren't polar, each in its smallest cell, at chemical potentials midway between those of the film's equilibria with its two neighbouring solids. In rev-vdW-DF2's tests of this slab with Cl, CO and an adatom, a finer k-mesh than the energies' moved an energy of adsorption by up to 0.01 eV (0.7%), a wider cell (where the site was the same) by 0.010 eV (0.5%), and more held layers by 0.11 eV (5.8%), where the percentages are of those energies' mean size.", "method": "Plane-wave PAW DFT in our DFT code. rev-vdW-DF2 made the structures and vibrations, from starts that learned potentials proposed, and r²SCAN+rVV10, optB88-vdW and RPBE are single points on those structures. optB88-vdW is close kin to rev-vdW-DF2, so their agreement shows little, and RPBE has no dispersion, so it binds large fragments too weakly. A star marks what is adsorbed. Each fragment is alone in its cell on a clean face, where a film that grows is crowded and rough. Energies are electronic, with no zero-point energy unless they say so. The slab is Mo30Si24, with its lowest 21 atoms held, in a cell of 1.01 nm² by 22.5 Å, with a dipole correction. Its k-mesh is 2×2 shifted for structures and 3×3 for energies, which are extrapolated from a Gaussian smearing of 0.2 eV. Each energy had a search for lower electronic states. rev-vdW-DF2's also tested for a magnet, and the other methods have spin only where it found one. Wavenumbers are with the slab held still, so by the reduced mass the stretch of a bond to one of its atoms is too low, by up to about half where that atom is much the lighter. Reactants and products are each at their lowest found, and apart, from runs that aren't among those timed here. For a metal complex that any cycle doses, a whole silane, H2, O2, O3 and N2O, that is only among the forms in which it lands from the gas. Atoms count as bonded within 1.22 times the sum of their covalent radii plus 0.1 Å, and hollows of different stacking aren't told apart.", "search": "The learned potential PET-MAD began 18 scans and 40 guesses with the bonds half made, and refined the lowest, which it also tried at 24 other places. Another learned potential climbed from 32 copies of the lowest tops. DFT tried 1 of the lowest paths, and a lower one may exist. Moves between sites and conformers are taken to be faster than the step. One calculator jumped between all these structures, which is the likely cause of any warning on its trajectory's energy.", "known_errors": ["Against 15 barriers of small molecules on Ru, Rh, Ir and NiAl, derived from measurements (three are those of functionals that match molecular beams, one of them RPBE), the mean absolute error was 0.41 eV (46% of the mean size) in rev-vdW-DF2, 0.50 (55%) in r²SCAN+rVV10, 0.35 (39%) in optB88-vdW and 0.16 (18%) in RPBE. On average rev-vdW-DF2 put the 7 from the gas 0.56 eV (77%) too low, the 5 splittings on the surface 0.29 eV (31%) too low and the 3 recombinations 0.28 eV (22%) too high. In rev-vdW-DF2, 29 differences between them of over 0.2 eV (0.87 on average) were 58% off, and 86% had the right sign. So rev-vdW-DF2 missed our pass mark (0.2 eV and 25%, with differences under 50% off and 85% right in sign). RPBE met it. Trends between faces are barely tested. No measured case had a halogen, a precursor or a large ligand, or was on Mo or a silicide.", "A random 162 steps were searched again on PET-MAD alone, about three times as hard and from another seed. In rev-vdW-DF2 its top was over 0.1 eV lower (about 14% of a typical barrier) in 24, and that much higher in 11. Only 10 of the lower ones were converged saddles that lead to the products, and those were at most 0.5 eV lower.", "As a test of the program alone, VASP made r²SCAN+rVV10 single points on the same structures for 1099 steps of smaller fragments without spin. Its barriers differed from our DFT code's by a mean 0.004 eV (0.6% of their mean size), and by at most 0.03."], "outcome": "On the lowest proposed path DFT couldn't converge this step's saddle, so the barrier is only an estimate, which may be too high or too low. The top is no stationary point: DFT relaxed it with its reacting coordinates held where PET-MAD's path was highest, and with springs on any other bond within the adsorbate that was about to part. ", "in_rev-vdW-DF2": {"apart": {"Cl*": "Cl to 2 Mo", "HCl*": "no bond to the slab", "SiH3SiH2SiH2*": "Si to 1 Mo and 1 Si; Si to 2 Mo and 1 Si (×2); H to 1 Mo (×3)"}, "at_the_top": {"bonds_to_the_slab_Å": {"Si1–Mo(s)": [2.54, 2.68], "H3–Mo(s)": [1.78], "H4–Mo(s)": [1.83], "Si8–Mo(s)": [2.56, 2.67], "H9–Mo(s)": [1.81], "Cl12–Si(s)": [2.67]}, "own_bonds_Å": {"Si1–H2": 1.51, "Si1–H3": 1.77, "Si1–H4": 1.64, "Si1–Si5": 2.38, "Si5–H6": 1.5, "Si5–H7": 1.5, "Si5–Si8": 2.38, "Si8–H9": 1.65, "Si8–H11": 1.51, "H10–Cl12": 1.54}, "bader_charge_e": -0.78, "bader_charges_e": {"Si1": 1.23, "Si5": 1.3, "Si8": 0.99, "Cl12": -0.44}, "work_function_eV": {"clean": 4.92, "with_it": 4.95}, "d_band_centre_of_the_bonded_atoms_when_clean_eV": -0.32, "largest_move_of_a_slab_atom_Å": 0.2, "wavenumbers_cm-1": "779i 46 74 86 115 123 179 188 238 245 278 335 360 373 414 438 508 546 589 620 639 649 663 714 809 825 873 1308 1315 1449 1557 1631 2056 2070 2081 2127"}}, "notes": ["Si3H8* has no energy, as it relaxed to SiH2SiH2SiH2* + 2 H*."], "run_times": ["a search for a fragment's poses with the learned potential PET-MAD (65 atoms): 740 s on 16 vCPUs (Intel Xeon).", "a search for a step's saddles with the learned potential PET-MAD (66 atoms): 2,060 s on 16 vCPUs (Intel Xeon).", "rev-vdW-DF2 search for a saddle and its ends in our DFT code, with the learned potential PET-MAD choosing the steps (66 atoms): 845 s on 16 vCPUs (AMD EPYC).", "rev-vdW-DF2 relaxation of a slab in our DFT code (54 atoms): 20 s on 16 vCPUs (AMD EPYC).", "rev-vdW-DF2 single point on a slab in our DFT code, with a search for lower electronic states, 3 runs (54 to 66 atoms): 14 to 414 s each on 16 vCPUs (AMD EPYC, Intel Xeon).", "r²SCAN+rVV10 single point on a slab in our DFT code, with a search for lower electronic states, 2 runs (54 to 66 atoms): 90 to 105 s each on 16 vCPUs (AMD EPYC, Intel Xeon).", "optB88-vdW single point on a slab in our DFT code, with a search for lower electronic states, 2 runs (54 to 66 atoms): 19 to 62 s each on 16 vCPUs (AMD EPYC, Intel Xeon).", "RPBE single point on a slab in our DFT code, with a search for lower electronic states, 2 runs (54 to 66 atoms): 16 to 50 s each on 16 vCPUs (AMD EPYC, Intel Xeon).", "searches for saddles and their ends with a learned potential, and not DFT (66 atoms): 30 s on one shared H100.", "rev-vdW-DF2 force constants of an adsorbate by finite differences in our DFT code, 2 runs (66 atoms): 240 to 945 s each on 16 vCPUs (AMD EPYC, Intel Xeon)."]}